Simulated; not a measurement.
{"formula": "MnAl2WO8", "space_group": "Cmmm", "property": "altermagnetism and spin splitting", "method": {"name": "r²SCAN+U (U = 1.7 eV on Mn and 3 eV on W)", "program": "dft", "known_error": "Its classing of a given order agreed with a second analysis for all 137 antiferromagnets in our tests, so it is as sure as the calculated order and structure."}, "notes": ["These values belong to the calculated collinear order, which may well not be the real one, and another order would have others.", "In the calculated order, spins are opposed in half of the Mn–Mn pairs at 4.48 Å and in all at 5.75 Å. The real crystal's pattern can be another.", "The values leave out spin–orbit coupling.", "The remaining notes are on the crystal's structure and ground state.", "In our tests on oxides, the gap in r²SCAN with a U missed measured ones by 0.5 eV on average, and was about as often too wide as too narrow.", "r²SCAN+U can choose the wrong magnetic order, or give one to a crystal that really has none."], "values": {"is_altermagnet": false, "largest_spin_moment_within_a_sphere_μB": 2.58}, "structure": {"cell": {"a": 6.216, "b": 6.459, "c": 5.751}, "sites": [["Mn", "2a", 0, 0, 0], ["Al", "4l", 0, 0.5, 0.2413], ["W", "2d", 0, 0, 0.5], ["O", "4g", 0.3021, 0, 0], ["O", "4h", 0.3081, 0, 0.5], ["O", "8n", 0, 0.1958, 0.2522]], "relaxed_in": "r²SCAN+U (U = 1.7 eV on Mn and 3 eV on W)", "starting_structure": "a calculated one from the Alexandria database"}, "ground_state": {"method": "r²SCAN+U", "program": "dft", "energy_above_hull_meV_per_atom": 35, "magnetic_order": "antiferromagnetic"}, "notes_on_the_results": {"notes": ["It isn't an altermagnet, since a translation takes one spin's atoms to the other's, which makes the two spins' bands the same at every k-point. None of the orders that were searched is one."]}}